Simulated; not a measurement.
{"formula": "MgPt5Ge", "space_group": "P4/mmm", "property": "surface energy and work function", "of": {"face": "(1 0 0)", "termination": "half a plane of MgPt2, with Pt3Ge at 1.96 Å beneath it as cut"}, "method": {"name": "r²SCAN on a slab", "program": "dft", "known_error": "In our r²SCAN tests, work functions were 0.2 eV too low on average and up to 0.7 (37 faces of 16 crystals), and five elements' mean surface energies within 21% of measurement; compounds' are untested."}, "notes": ["The surface stress is rough: in our test on one face of a metal, it went from 0.8 to 1.9 N/m with the mesh and the thickness.", "The cut leaves half of one plane on each side, and a face that ends in a whole plane can have very different values.", "The cut breaks 24.8 Pt–Pt (2.78 to 3.16 Å), 14.2 Mg–Pt (2.78 to 2.81 Å) and 7.1 Pt–Ge (2.52 Å) bonds per nm², for the two new faces together.", "The slab is bare and stoichiometric. A learned potential (PET-OMat) chose its cut and starting positions, from which r²SCAN relaxed it. A reconstruction may have been missed, and no other thickness was tried.", "The values leave out spin–orbit coupling."], "structure": {"cell": {"a": 3.93, "c": 7.179}, "sites": [["Mg", "1a", 0, 0, 0], ["Pt", "1c", 0.5, 0.5, 0], ["Pt", "4i", 0, 0.5, 0.2798], ["Ge", "1d", 0.5, 0.5, 0.5]], "relaxed_in": "r²SCAN", "starting_structure": "a calculated one from the Alexandria database", "slab": {"atoms": 56, "thickness_A": 15.7, "surface_cell": {"a": 3.93, "b": 14.36, "gamma": 90.0}}}, "values": {"surface_energy_J_per_m2": 1.92, "work_function_eV": 4.79, "tensile_surface_stress_averaged_over_directions_N_per_m": 1.8, "outer_atoms_move_out_from_slab_middle_A": {"Mg": -0.09, "Pt": -0.09}}, "ground_state": {"method": "r²SCAN", "program": "dft", "energy_above_hull_meV_per_atom": 0, "magnetic_order": "none"}, "notes_on_the_results": {"notes": ["Another cut of this face gives 1.89 J/m², as the mean of its two sides."]}, "run_times": {"this_property": ["The learned potential PET-OMat, first guess at the structure, which DFT may not use (7 atoms): 6 s on 4 vCPUs (AMD EPYC).", "The learned potential PET-OMat, screening and relaxations of candidate slabs, 3 runs (at most 112 atoms): from 48 s (1 face) to 2.5 min (13 faces) on 16 vCPUs, summing to 4.3 min.", "r²SCAN relaxation in a fixed cell, 4 runs (cell with vacuum): from 20 s (28 atoms, 49 k-points, 4 steps) to 2.1 min (56 atoms, 30 k-points, 5 steps) on 16 vCPUs (Intel Xeon), summing to 5.4 min.", "r²SCAN single point, 6 runs: from 23 s (14 atoms, 10×10×10 k-mesh) to 2.5 min (35 atoms, 60 k-points, cell with vacuum) on 16 vCPUs (Intel Xeon), summing to 7.2 min.", "r²SCAN single point, 2 runs (7 atoms): 60 s (1,904 k-points) and 82 s (1,800 k-points) on 4 vCPUs (Intel Xeon).", "Together these used 4.7 vCPU-hours.", "These runs were for 4 cuts of its faces together."]}}